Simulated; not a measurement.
{"formula": "CrF2", "space_group": "P2_1/c", "property": "infrared spectrum", "method": {"name": "r²SCAN+U (U = 1 eV on Cr), from the harmonic vibrations at Γ and the Born charges, with those charges from Berry phases, and with the electronic permittivity in HSE06", "program": "dft", "known_error": "In our tests of r²SCAN on 200 measured infrared and Raman lines of 41 crystals, half of the frequencies were within 1.6% and nine in ten within 7%, soft ones worst, but no intensity was compared with a measurement; none of those tests was on a magnet."}, "notes": ["In our tests HSE06's electronic permittivity was 5% below the measured one in MnO, and 7 to 25% below PBEsol+U's in four oxides.", "By symmetry, the optical modes are 3Ag + 3Bg, seen in Raman spectra alone; and 5Au + 4Bu, seen in infrared spectra alone.", "Only a few kinds of bond are examined in naming a mode's motion, so it may also stretch others.", "The lines are at their harmonic, transverse frequencies. Stability away from Γ wasn't calculated. Intensities are areas, averaged over directions and for a mole of the formula as it's written. A relative one has the largest as 100, and is null where symmetry forbids the line. Brackets give the direction of the field that is absorbed. Only the main shares of the kinetic energy are given.", "The remaining notes are on the crystal's structure and ground state.", "In our tests on five chlorides and bromides, the gap in r²SCAN with a U was up to 1.5 eV too narrow. We have tested no fluoride, whose gap may be several eV too narrow.", "r²SCAN+U can choose the wrong magnetic order, or give one to a crystal that really has none."], "caution": "The crystal's structure or ground state is in some doubt; see the notes after the results.", "structure": {"cell": {"a": 3.57, "b": 4.679, "c": 5.533, "beta": 122.04}, "sites": [["Cr", "2a", 0, 0, 0], ["F", "4e", 0.2473, 0.1969, 0.7949]], "relaxed_in": "r²SCAN+U (U = 1 eV on Cr)", "starting_structure": "a measured one from the Crystallography Open Database"}, "values": {"infrared_active_lines": 9, "strongest_line_cm-1": 485, "its_intensity_km_per_mol": 274, "total_intensity_km_per_mol": 734, "highest_polar_longitudinal_frequency_cm-1": 621, "lines": [{"frequency_cm-1": 54, "symmetry": "Ag", "relative_intensity": null, "raman_active": true, "kinetic_energy": "F 100%"}, {"frequency_cm-1": 144, "symmetry": "Au (∥ b)", "relative_intensity": 5, "raman_active": false, "kinetic_energy": "Cr 88%"}, {"frequency_cm-1": 181, "symmetry": "Bu (⊥ b)", "relative_intensity": 25, "raman_active": false, "kinetic_energy": "Cr 53%, F 47%"}, {"frequency_cm-1": 197, "symmetry": "Bg", "relative_intensity": null, "raman_active": true, "kinetic_energy": "F 100%"}, {"frequency_cm-1": 203, "symmetry": "Au (∥ b)", "relative_intensity": 2, "raman_active": false, "kinetic_energy": "F 82%, Cr 18%"}, {"frequency_cm-1": 222, "symmetry": "Au (∥ b)", "relative_intensity": 7, "raman_active": false, "kinetic_energy": "F 61%, Cr 39%"}, {"frequency_cm-1": 225, "symmetry": "Bu (⊥ b)", "relative_intensity": 9, "raman_active": false, "kinetic_energy": "F 68%, Cr 32%"}, {"frequency_cm-1": 246, "symmetry": "Ag", "relative_intensity": null, "raman_active": true, "kinetic_energy": "F 100%"}, {"frequency_cm-1": 263, "symmetry": "Bg", "relative_intensity": null, "raman_active": true, "kinetic_energy": "F 100%"}, {"frequency_cm-1": 377, "symmetry": "Au (∥ b)", "relative_intensity": 5, "raman_active": false, "kinetic_energy": "Cr 69%, F 31%", "motion": "stretches Cr–F"}, {"frequency_cm-1": 387, "symmetry": "Bu (⊥ b)", "relative_intensity": 41, "raman_active": false, "kinetic_energy": "Cr 69%, F 31%", "motion": "stretches Cr–F"}, {"frequency_cm-1": 425, "symmetry": "Ag", "relative_intensity": null, "raman_active": true, "kinetic_energy": "F 100%", "motion": "stretches Cr–F"}, {"frequency_cm-1": 485, "symmetry": "Bu (⊥ b)", "relative_intensity": 100, "raman_active": false, "kinetic_energy": "F 70%, Cr 30%", "motion": "stretches Cr–F"}, {"frequency_cm-1": 488, "symmetry": "Au (∥ b)", "relative_intensity": 74, "raman_active": false, "kinetic_energy": "F 72%, Cr 28%", "motion": "stretches Cr–F"}, {"frequency_cm-1": 519, "symmetry": "Bg", "relative_intensity": null, "raman_active": true, "kinetic_energy": "F 100%", "motion": "stretches Cr–F"}]}, "ground_state": {"method": "r²SCAN+U", "program": "dft", "energy_above_hull_meV_per_atom": 14, "magnetic_order": "ferromagnetic"}, "notes_on_the_results": {"notes": ["The Born charges, as means over directions and each element's atoms, are 2.23 for Cr and −1.11 for F. A line's dipole needn't follow from the mean Born charges, since their principal values run from 1.70 to 2.55 for Cr and from −1.70 to −0.59 for F.", "The remaining notes are on the crystal's structure and ground state.", "The lowest calculated mixture of competing phases rests on the fitted energy of Cr, with which that metal's compounds are usually off by 0.1 eV for each of its atoms, and seldom by over 0.3. Alloys and other metal-rich compounds of Cr are left out in r²SCAN+U, and one of them might lower the mixture."]}, "run_times": {"this_property": ["r²SCAN+U finite-difference Γ-point phonons with their ground state (6 atoms, 200 k-points, spin-polarised): 36 s on 16 vCPUs (AMD EPYC).", "r²SCAN+U single point with Berry-phase polarisation, 10 runs (6 atoms, 288 k-points, spin-polarised): 15 to 28 s each on 4 vCPUs, summing to 4.1 min.", "HSE06 single point (6 atoms, 48 k-points, spin-polarised): 27 s on 16 vCPUs (AMD EPYC).", "HSE06 DFPT permittivity and Born charges with their ground state (6 atoms, 48 k-points, further k-points of its own for the field's response, spin-polarised): 87 s on 16 vCPUs (AMD EPYC).", "Together these used 56 vCPU-minutes."]}}